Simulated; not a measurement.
{"formula": "Mg2PN3", "space_group": "Cmc2_1", "property": "point defect", "of": {"defect": "Zn on Mg's site"}, "method": {"name": "r²SCAN supercell at one k-point, searched from several starting structures in PBEsol, corrected for its size, and set against HSE06's band edges", "program": "VASP 6.6.1, with our DFT code for the band edges and the permittivity, and pydefect 0.10.1 for the correction", "known_error": "This sort of defect wasn't checked systematically, but donors' levels deeper than 0.1 eV were 0.4 eV from measured ones on average, and anion vacancies' 0.6 eV; formation energies were 0.5 eV off for Schottky and Frenkel pairs, nearly all in halides, and a like calculation of neutral oxygen vacancies was 0.8 eV off."}, "notes": ["Charges from +2 to −2 were calculated, in a supercell of 72 atoms whose images lie 9.7 Å apart. There, at one mean-value k-point, away from Γ, VASP relaxed 16 defect structures with PBEsol, and then, with r²SCAN, the best at each charge that the defect held. A relaxation stops, often at its first step in the second functional, once it is predicted to gain under 4 meV more in the first or 8 meV in the second, and that gain is counted. One that runs out of steps may have up to 50 meV left. The size correction (after Kumagai and Oba) uses a static permittivity of 7.4 to 12.8 by axis.", "An electron that might trap itself beside it wasn't sought. Only the nearest neighbours are listed, so longer bonds may be left out.", "The remaining notes are on the crystal's structure and ground state.", "The gap in r²SCAN is typically 20 to 30% too narrow, by our tests."], "caution": "Some of these results are doubtful; see the notes after them.", "structure": {"cell": {"a": 9.723, "b": 5.653, "c": 4.708}, "sites": [["Mg", "8b", 0.1633, 0.1662, 0], ["P", "4a", 0, 0.338, 0.478], ["N", "4a", 0, 0.3901, 0.1236], ["N", "8b", 0.1405, 0.1968, 0.5498]], "relaxed_in": "r²SCAN", "starting_structure": "a calculated one from the Materials Project"}, "values": {"stable_charges": null, "transition_levels": null, "formation_energy_with_fermi_level_at_valence_band_top_eV": null, "formation_energy_with_fermi_level_in_mid_gap_eV": null}, "ground_state": {"method": "r²SCAN", "program": "our DFT code", "energy_above_hull_meV_per_atom": 0, "magnetic_order": "none"}, "notes_on_the_results": {"notes": ["The band edges are HSE06's, by our DFT code, 5.1 eV apart. Aligned by the mean electrostatic potential, HSE06's valence-band top lies 0.64 eV below r²SCAN's, and its conduction-band bottom 0.12 eV above r²SCAN's, whose gap is 4.30 eV with the supercell's settings. Unless it is said below, a deep level stays put while those edges move, so its depth changes by that edge's shift.", "The defect's levels aren't settled, since the search for a trapped hole found only one that has at most a quarter of its orbital on any one atom, and whose depth this method can't give.", "What follows is what came out all the same, and none of it is settled. As the Fermi level rises through the gap, the defect's charge goes from 0 to −2. (0/−2) lies 5.01 eV above the valence-band top and 0.05 eV below the conduction-band bottom. It takes more than one electron at once (negative U), and there the charge −1 lies 0.38 eV higher.", "At a charge of 0, it has 4 N at 2.04 to 2.10 Å, where Mg had 4 N at 2.07 to 2.14 Å. At a charge of −2, it has 3 N at 2.30 to 2.33 Å and 1 Mg at 2.76 Å, where Mg had 4 N at 2.07 to 2.14 Å, and lies 0.4 Å off the site, and one N atom has moved 1.2 Å away from the defect's site.", "Formation energy, not settled: 0.34 eV with the Fermi level in mid-gap (0.34 eV at the valence-band top and 0.23 eV at the conduction-band bottom), under the conditions of growth that favour the defect most, with chemical potentials, counted from the elements at 0 K, of 0.00 eV for Zn and −1.48 eV for Mg, in equilibrium with N₂ gas at 1000 K and 1 bar, elemental Zn and solid Zn₃P₂ from the Materials Project.", "At a charge of −2 the defect can capture a hole from the valence-band top, which frees 4.63 eV. Its luminescence isn't settled, since its levels aren't, so these numbers are only for information. The atoms then move, by 5.8 amu^½ Å in mass-weighted distance, and give 1.52 eV to phonons, so the emission peaks at 3.11 eV. Of that relaxation, 0.28 eV is the correction for the cell's size, mostly for the ions' polarisation beyond it. The motion and its forces are only those within the cell. By the forces that set off that motion, the phonons' mean energy is 46 meV, and so the Huang–Rhys factor is 33. That makes the band 0.63 eV wide at half its height in the cold, and 0.74 eV at 300 K. The two states' parabolas cross 1.6 eV up, which is the classical barrier to capture without light. Any error in HSE06's gap passes into these energies. This capture is at the level (−1/−2), 4.63 eV above the valence-band top and 0.43 eV below the conduction-band bottom. That isn't among the levels above, since the state at a charge of −1 misses being stable by 0.38 eV where it comes nearest. In that state, with one unpaired electron and 66% of the atoms' spin on one Zn and two N, it has 4 N at 2.17 to 2.25 Å, where Mg had 4 N at 2.07 to 2.14 Å.", "That near the conduction-band bottom, and at so high a charge, (0/−2) may not lie in the gap at all, given the error of the correction for the cell's size.", "These further numbers aren't settled. At a charge of +1 the search for a trapped hole found one that is bound by 0.04 eV, but only 21% of it lies on its leading atom. The distortion that traps the hole costs 0.39 eV, so that its light would peak at 4.63 eV."]}, "run_times": {"this_property": ["Our DFT code, r²SCAN single point (12 atoms, 72 k-points): 4 s on 4 vCPUs (AMD EPYC).", "Our DFT code, HSE06 single point with band energies (12 atoms, 48 k-points, bands at 5 k-points): 20 s on 16 vCPUs (AMD EPYC).", "Our DFT code, r²SCAN single point with band energies (12 atoms, 126 k-points, bands at 4 k-points): 8 s on 4 vCPUs (AMD EPYC).", "Our DFT code, r²SCAN DFPT Γ-point phonons, permittivity and Born charges with their ground state (12 atoms, 72 k-points, further k-points of its own for the field's response): 19 s on 16 vCPUs (Intel Xeon).", "pydefect, finite-size charge corrections, 24 runs: 2 to 4 s each on 4 vCPUs (AMD EPYC), summing to 55 s.", "Its runs, timed or not, include those on the perfect crystal, and any on an element, but not those behind its hull of competing phases."]}}